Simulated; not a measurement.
{"formula": "CdS", "space_group": "P6_3mc", "property": "a dopant's or impurity's charge states, levels and formation energy", "of": {"defect": "Ta on Cd's site"}, "series": ["Guests on Cd's site in CdS (P6_3mc)", "Ta on Cd's site in different crystals"], "results": {"r²SCAN+rVV10": {"method": {"name": "r²SCAN+rVV10 supercell at one k-point, searched from several starting structures in PBEsol, corrected for its size, and set against HSE06's band edges, with the energies of the states that are stable or nearly so from a larger supercell of 96 atoms", "program": "VASP 6.6.1 for the supercells and the alignment of the band edges, and our DFT code for the host's permittivities, gap in HSE06 and competing phases, with our own scripts for the search, the relaxations and the size correction", "known_error": "As it's run here, against 33 measured levels of 4d and 5d metals on a site (21 in Si or Ge), this method was 0.18 eV off on average, or 14% of the gap (35% at worst), and mostly too high, where guessing mid-gap is 26% off. Any that it didn't find in the gap (5) count as at its edge. That passed our mark. The tests of the method as it's run here weren't blind: the calculation, and our rules for which values count, were refined after results on those cases had been seen, though nothing was fitted to them. Formation energies were checked only for 8 interstitial 3d metals in Si, and were 0.43 eV (16%) from measured ones on average, and mostly too low.", "formation_energies": "They are VASP's, all raised by 0.02 eV, which is our DFT code's difference from it on single points at a charge of +2, each with its own elements. That is because VASP's PAW files here are lighter."}, "values": {"host_band_gap_in_HSE06_eV": 2.23, "stable_charges": [3, 2, 1, 0], "further_charges_may_be_stable": true, "transition_levels": [{"charges": "+3/+2", "above_valence_band_eV": 0.98, "below_conduction_band_eV": 1.25}, {"charges": "+2/+1", "above_valence_band_eV": 1.46, "below_conduction_band_eV": 0.77}, {"charges": "+1/0", "above_valence_band_eV": null, "below_conduction_band_eV": null}], "formation_energy_with_fermi_level_at_valence_band_top_eV": {"+3": -1.8, "+2": -0.82, "+1": 0.64, "0": null}, "formation_energy_with_fermi_level_in_mid_gap_eV": 1.4, "growth_for_these_energies": {"favours_the_defect": "most", "chemical_potentials_from_elements_at_0_K_eV": {"Ta": -0.75, "Cd": 0.0}, "in_equilibrium_with": ["elemental Cd", "solid Ta₃S₅ (structure by analogy)"]}, "unpaired_electrons": {"+3": 0, "+2": 1, "+1": 2}, "capture_of_a_carrier": {"charge_before": 3, "captures": "electron", "zero_phonon_line_eV": 1.25, "relaxation_energy_eV": 0.32, "mean_phonon_energy_meV": 35, "huang_rhys_factor": 9.3, "classical_barrier_to_nonradiative_capture_eV": 0.67, "emission_peak_if_radiative_eV": 0.93, "emission_width_at_300_K_eV": 0.33}}, "bader_charges": {"method": "Bader's partition of r²SCAN+rVV10's density in our DFT code, on VASP's structures and spins, in units of e. They are usually much smaller than formal charges.", "by_the_cell's_charge": {"+3": {"guest": 2.17, "atom_that_it_replaces": 0.94, "nearest_neighbours": [{"element": "S", "count": 4, "mean_charge": -0.93, "in_the_perfect_crystal": -0.94}]}, "+2": {"guest": 1.96, "atom_that_it_replaces": 0.94, "nearest_neighbours": [{"element": "S", "count": 4, "mean_charge": -0.97, "in_the_perfect_crystal": -0.94}]}, "+1": {"guest": 1.7, "atom_that_it_replaces": 0.94, "nearest_neighbours": [{"element": "S", "count": 4, "mean_charge": -1.0, "in_the_perfect_crystal": -0.94}]}}}, "second_code": {"method": "Our DFT code repeated the stable states in r²SCAN+rVV10 as single points on VASP's structures and spins, with its own PAW files and its own energies of the elements. It then searched each for a lower electronic state, with the spin free and the atoms held. The structures, the band edges, any change in a larger supercell and any hydrogen-like estimate are taken from the first calculation, so those aren't checked.", "levels_above_valence_band": {"(+3/+2)": {"VASP_eV": 0.98, "dft_eV": 1.0, "difference_as_percent_of_the_gap": 1.1}, "(+2/+1)": {"VASP_eV": 1.46, "dft_eV": 1.48, "difference_as_percent_of_the_gap": 0.6}}, "formation_energy_from_the_elements_in_mid_gap": {"VASP_eV": 0.63, "dft_eV": 0.65, "difference_as_percent": 3.6}, "search_by_charge": {"+3": "It found no state more than 0.05 eV lower.", "+2": "It found no state more than 0.05 eV lower.", "+1": "It found no state more than 0.05 eV lower."}}, "g0w0": {"method": "Our DFT code ran G₀W₀ from r²SCAN, without spin–orbit coupling, on the host's own cell, with a k-mesh of 4×4×3, and on the defect's closed shells, with the supercell's 48 sites and one k-point. A closed shell's quasiparticle gives the level with the atoms held, and our own code corrects that for the cell's size, taking its charge as a point. VASP's energy of the relaxation that follows is added where an electron leaves, and subtracted where one arrives. A level that takes several electrons at once is the mean of its steps. These levels weren't converged in the cell's size or checked against measurements, and a d or f level can depend strongly on the functional from which G₀W₀ starts.", "host's_gap_eV": 2.5, "levels": {"(+3/+2)": {"r²SCAN+rVV10's_level_as_percent_of_HSE06's_gap": 44, "G₀W₀'s_level_above_its_valence_band_eV": 1.25, "as_percent_of_its_gap": 50, "steps": [{"from_charge": 3, "to_charge": 2, "G₀W₀'s_level_with_the_atoms_held_eV": 1.57, "r²SCAN+rVV10's_relaxation_energy_eV": 0.32}]}}}}, "HSE06": {"method": {"name": "HSE06 supercell at one k-point, with the atoms relaxed from where r²SCAN+rVV10 left them after a search in PBEsol, and corrected for its size, with r²SCAN+rVV10's changes of energy in a larger supercell of 96 atoms", "program": "Our DFT code, after the semilocal runs in VASP 6.6.1, with our own scripts for the search, the relaxations and the size correction", "known_error": "As it's run here, against 33 measured levels of 4d and 5d metals on a site (21 in Si or Ge), this method was 0.12 eV off on average, or 10% of the gap (32% at worst), and mostly too high, where guessing mid-gap is 26% off. Any that it didn't find in the gap (6) count as at its edge. That passed our mark. The tests of the method as it's run here weren't blind: the calculation, and our rules for which values count, were refined after results on those cases had been seen, though nothing was fitted to them."}, "values": {"host_band_gap_eV": 2.23, "stable_charges": [3, 2, 1, 0], "further_charges_may_be_stable": true, "transition_levels": [{"charges": "+3/+2", "above_valence_band_eV": 0.97, "below_conduction_band_eV": 1.25}, {"charges": "+2/+1", "above_valence_band_eV": 1.47, "below_conduction_band_eV": 0.75}, {"charges": "+1/0", "above_valence_band_eV": null, "below_conduction_band_eV": null}]}}, "DD-RSH-CAM": {"method": {"name": "DD-RSH-CAM supercell at one k-point, with the atoms relaxed from where r²SCAN+rVV10 left them after a search in PBEsol, and corrected for its size, with r²SCAN+rVV10's changes of energy in a larger supercell of 96 atoms", "program": "Our DFT code, after the semilocal runs in VASP 6.6.1, with our own scripts for the search, the relaxations and the size correction", "known_error": "As it's run here, against 31 measured levels of 4d and 5d metals on a site (21 in Si or Ge), this method was 0.17 eV off on average, or 13% of the gap (32% at worst), and mostly too high, where guessing mid-gap is 25% off. Any that it didn't find in the gap (6) count as at its edge. That passed our mark. It gave no value for 2 more. The tests of the method as it's run here weren't blind: the calculation, and our rules for which values count, were refined after results on those cases had been seen, though nothing was fitted to them."}, "values": {"host_band_gap_eV": 2.81, "stable_charges": [3, 2, 1, 0], "further_charges_may_be_stable": true, "transition_levels": [{"charges": "+3/+2", "above_valence_band_eV": 1.23, "below_conduction_band_eV": 1.58}, {"charges": "+2/+1", "above_valence_band_eV": 1.74, "below_conduction_band_eV": 1.07}, {"charges": "+1/0", "above_valence_band_eV": null, "below_conduction_band_eV": null}], "capture_of_a_carrier": {"charge_before": 3, "captures": "electron", "zero_phonon_line_eV": 1.58, "relaxation_energy_eV": 0.38, "mean_phonon_energy_meV": 38, "huang_rhys_factor": 10.0, "classical_barrier_to_nonradiative_capture_eV": 0.93, "emission_peak_if_radiative_eV": 1.19, "emission_width_at_300_K_eV": 0.36}}}}, "formation_energy_from_the_elements_in_mid_gap": {"about": "The guest comes from its element at 0 K, and any atom that it replaces returns to its own, so no compound limits their chemical potentials. The Fermi level is in the middle of HSE06's gap, and each method has its own lowest charge there. The elements have r²SCAN's structures and magnetic orders in each method, but for weak moments and moves worth under 0.05 eV, and any change that r²SCAN found in a larger supercell is added in each. Unless it's noted otherwise, the r²SCAN and rev-vdW-DF2 values are VASP's, shifted by our DFT code's difference from it on single points in r²SCAN. The HSE06 value comes from the same code and supercells as its levels, with no dispersion forces. The rev-vdW-DF2 value comes from single points in VASP on r²SCAN's structures and spins, at each charge within 0.5 eV of the lowest in r²SCAN. HSE06's and rev-vdW-DF2's formation energies haven't been checked against measurements. HSE06's value rests on elemental Ta, and a hybrid is poorly suited to a metal with partly filled d bands.", "r²SCAN+rVV10": {"program": "VASP, shifted towards our DFT code", "charge": 2, "energy_eV": 0.65}, "HSE06": {"program": "our DFT code", "charge": 2, "energy_eV": 0.53, "by_charge_with_fermi_level_at_valence_band_top_eV": {"+3": -2.67, "+2": -1.7, "+1": -0.23}}, "rev-vdW-DF2": {"program": "VASP, shifted towards our DFT code", "charge": 2, "energy_eV": 0.75}, "agreement": {"on_the_sign": "they agree", "spread_eV": 0.22, "spread_as_percent_of_the_mean_size": 34}}, "explaining_quantities": {"about": "These are for the first supercell, and the charges that came out stable, except those whose energy is only an estimate. Each functional relaxes from the last one's structure, and stops once it's predicted to gain under 8 meV more (16 in r²SCAN, after its first step), so distances may be a few hundredths of an Å off its own minimum, or still the last one's. One k-point can split bonds that should be equal, by as much as 6% for a soft centre in a narrow gap, and so a splitting of that size doesn't show a real distortion. A guest's move off its site may be false too. Orbitals are Kohn–Sham ones at the supercell's one k-point, which misses the band edges, and count from that functional's own valence-band top with no correction for the cell's charge, so they aren't transition levels. The nearest atoms needn't all be bonded.", "host_band_edges_on_r²SCAN+rVV10's_structure_with_the_mean_potentials_aligned": {"r²SCAN+rVV10": {"valence_band_top_eV": 0.0, "conduction_band_bottom_eV": 1.6}, "HSE06": {"valence_band_top_eV": -0.38, "conduction_band_bottom_eV": 1.85}}, "host_static_permittivity_in_r²SCAN_principal_values": [8.5, 8.5, 9.1], "r²SCAN+rVV10": {"moments_and_shares": "within VASP's atomic spheres", "nearest_atoms_of_the_replaced_atom_Å": {"S": [2.53, 2.53, 2.53, 2.54]}, "by_charge": {"+3": {"no_atom_moved_in_this_functional": true, "nearest_atoms_Å": {"S": [2.3, 2.3, 2.3, 2.31]}, "guest_off_its_site_Å": 0.02, "largest_move_of_a_host_atom_Å": 0.25, "the_cell's_moment_μB": 0, "highest_filled_orbital": {"eV": -0.36, "percent_on_the_guest": 1}, "lowest_empty_orbital": {"eV": 1.56, "percent_on_the_guest": 72}}, "+2": {"no_atom_moved_in_this_functional": true, "nearest_atoms_Å": {"S": [2.34, 2.34, 2.34, 2.35]}, "guest_off_its_site_Å": 0.03, "largest_move_of_a_host_atom_Å": 0.21, "the_cell's_moment_μB": 1, "moment_on_the_guest_μB": 0.63, "highest_filled_orbital": {"eV": 1.31, "percent_on_the_guest": 71}, "lowest_empty_orbital": {"eV": 1.73, "percent_on_the_guest": 73}}, "+1": {"nearest_atoms_Å": {"S": [2.41, 2.41, 2.41, 2.43]}, "guest_off_its_site_Å": 0.04, "largest_move_of_a_host_atom_Å": 0.15, "the_cell's_moment_μB": 2, "moment_on_the_guest_μB": 1.24, "highest_filled_orbital": {"eV": 1.51, "percent_on_the_guest": 75}, "lowest_empty_orbital": {"eV": 2.37, "percent_on_the_guest": 12}}}}, "HSE06": {"moments_and_shares": "Hirshfeld's and Voronoi's, in our DFT code", "nearest_atoms_of_the_replaced_atom_Å": {"S": [2.53, 2.53, 2.53, 2.54]}, "by_charge": {"+3": {"nearest_atoms_Å": {"S": [2.28, 2.29, 2.29, 2.29]}, "guest_off_its_site_Å": 0.02, "largest_move_of_a_host_atom_Å": 0.27, "the_cell's_moment_μB": 0, "highest_filled_orbital": {"eV": -0.38, "percent_on_the_guest": 0}, "lowest_empty_orbital": {"eV": 2.29, "percent_on_the_guest": 49}}, "+2": {"nearest_atoms_Å": {"S": [2.36, 2.36, 2.36, 2.37]}, "guest_off_its_site_Å": 0.03, "largest_move_of_a_host_atom_Å": 0.2, "the_cell's_moment_μB": 1, "moment_on_the_guest_μB": 0.72, "highest_filled_orbital": {"eV": 1.2, "percent_on_the_guest": 53}, "lowest_empty_orbital": {"eV": 2.42, "percent_on_the_guest": 54}}, "+1": {"no_atom_moved_in_this_functional": true, "nearest_atoms_Å": {"S": [2.41, 2.41, 2.41, 2.43]}, "guest_off_its_site_Å": 0.04, "largest_move_of_a_host_atom_Å": 0.15, "the_cell's_moment_μB": 2, "moment_on_the_guest_μB": 1.45, "highest_filled_orbital": {"eV": 1.55, "percent_on_the_guest": 57}, "lowest_empty_orbital": {"eV": 3.02, "percent_on_the_guest": 7}}}}, "DD-RSH-CAM": {"moments_and_shares": "Hirshfeld's and Voronoi's, in our DFT code", "nearest_atoms_of_the_replaced_atom_Å": {"S": [2.53, 2.53, 2.53, 2.54]}, "by_charge": {"+3": {"nearest_atoms_Å": {"S": [2.29, 2.29, 2.29, 2.29]}, "guest_off_its_site_Å": 0.02, "largest_move_of_a_host_atom_Å": 0.27, "the_cell's_moment_μB": 0, "highest_filled_orbital": {"eV": -0.39, "percent_on_the_guest": 0}, "lowest_empty_orbital": {"eV": 2.88, "percent_on_the_guest": 49}}, "+2": {"nearest_atoms_Å": {"S": [2.35, 2.35, 2.36, 2.36]}, "guest_off_its_site_Å": 0.03, "largest_move_of_a_host_atom_Å": 0.2, "the_cell's_moment_μB": 1, "moment_on_the_guest_μB": 0.74, "highest_filled_orbital": {"eV": 1.12, "percent_on_the_guest": 52}, "lowest_empty_orbital": {"eV": 3.04, "percent_on_the_guest": 54}}, "+1": {"no_atom_moved_in_this_functional": true, "nearest_atoms_Å": {"S": [2.41, 2.41, 2.41, 2.43]}, "guest_off_its_site_Å": 0.04, "largest_move_of_a_host_atom_Å": 0.15, "the_cell's_moment_μB": 2, "moment_on_the_guest_μB": 1.48, "highest_filled_orbital": {"eV": 1.47, "percent_on_the_guest": 57}, "lowest_empty_orbital": {"eV": 3.65, "percent_on_the_guest": 6}}}}}, "structure": {"host": {"relaxed_in": "r²SCAN+rVV10", "relaxed_by": "our DFT code", "cell": {"a": 4.144, "c": 6.736}, "sites": [["Cd", "2b", "1/3", "2/3", 0], ["S", "2b", "1/3", "2/3", 0.3768]], "starting_structure": "a measured one from the Crystallography Open Database"}, "defect_in_r²SCAN+rVV10": {"supercell_vectors_Å": [[8.287, 0.0, -6.736], [-4.144, 7.177, -6.736], [4.144, 7.177, 6.736]], "the_16_nearest_atoms_from_the_guest_by_charge_Å": {"+3": [["S", 1.88, -1.1, -0.75], ["S", 0.0, 2.18, -0.75], ["S", 0.01, -0.01, 2.3], ["S", -1.89, -1.09, -0.74], ["Cd", -0.01, 2.5, 3.39], ["S", 0.01, -0.01, -4.22], ["Cd", -2.16, -1.26, 3.4], ["Cd", 0.03, 2.38, -3.49], ["Cd", -2.06, -1.19, -3.49], ["Cd", 2.18, 3.63, 0.07], ["Cd", 2.07, -1.21, -3.49], ["Cd", -4.24, 0.06, 0.07], ["Cd", 2.21, -1.25, 3.4], ["Cd", 4.25, 0.07, 0.04], ["Cd", 2.06, -3.72, 0.07], ["Cd", -2.19, 3.64, 0.04]], "+2": [["S", 1.92, -1.12, -0.72], ["S", -0.03, 2.22, -0.76], ["S", -1.93, -1.08, -0.76], ["S", -0.01, 0.01, 2.35], ["Cd", -2.07, -1.18, -3.42], ["Cd", 0.02, 2.39, -3.42], ["Cd", 2.07, -1.19, -3.43], ["Cd", -2.11, -1.23, 3.39], ["Cd", 0.0, 2.46, 3.38], ["Cd", 4.19, 0.05, 0.03], ["Cd", 2.15, -1.22, 3.39], ["Cd", 2.13, 3.61, 0.06], ["Cd", 2.05, -3.67, 0.07], ["Cd", -4.2, 0.04, 0.07], ["S", 0.0, 0.0, -4.2], ["Cd", -2.08, -3.66, 0.03]], "+1": [["S", 1.98, -1.14, -0.76], ["S", 0.01, 2.29, -0.76], ["S", -1.98, -1.14, -0.76], ["S", 0.01, 0.01, 2.43], ["Cd", -2.05, -1.18, -3.37], ["Cd", 0.02, 2.4, -3.36], ["Cd", 2.08, -1.19, -3.36], ["Cd", -2.06, -1.2, 3.39], ["Cd", 2.1, -1.19, 3.39], ["Cd", -4.16, 0.01, 0.06], ["Cd", 0.0, 2.42, 3.39], ["Cd", 2.11, 3.59, 0.06], ["Cd", 2.07, -3.62, 0.06], ["Cd", -2.1, 3.6, 0.02], ["Cd", -2.07, -3.62, 0.02], ["Cd", 4.18, 0.02, 0.03]]}}}, "notes": {"on all the methods": ["Charges from +3 to −1 were calculated, in a supercell of 48 atoms whose images lie 10.7 Å apart. There, at one mean-value k-point, away from Γ, VASP relaxed 33 defect structures with PBEsol, and then, with r²SCAN+rVV10, the best at each charge that the defect held. A relaxation stops, often at its first step in the second functional, once it is predicted to gain under 4 meV more in the first or 8 meV in the second (16 after its first step), and that gain is counted. One that runs out of steps may have up to 50 meV left. The size correction (after Kumagai and Oba) uses a static permittivity of 8.5 to 9.1 by axis. Of the structures in PBEsol, 12 began from random distortions, at charges of +3, +2 and +1. Where PBEsol left other forms near the best there, the lowest few were relaxed in r²SCAN+rVV10 too. That stage found no clearly lower state that is counted.", "Only the nearest neighbours are listed, so longer bonds may be left out.", "Every value leaves out spin–orbit coupling, which in r²SCAN+rVV10 hardly changes the host's gap. It is strong in the 5d shell of Ta, so any level or spin that involves that shell is less sure.", "The host was relaxed with its symmetry kept. On a coarser k-mesh that both codes took, VASP's gap with the supercell's PAW files differs from our DFT code's in HSE06 by −0.007 eV (−0.3%), and in DD-RSH-CAM by +0.011 eV (+0.4%).", "DD-RSH-CAM's share of exact exchange comes from the electronic permittivity in r²SCAN, and wasn't made self-consistent.", "The search can still miss a lower structure. In 91 settled defects of a random sample, twelve further random starting structures at each charge that they held lowered the least energy at some Fermi level by over 0.1 eV in 11, in r²SCAN's first supercell. The median of those falls was 0.4 eV (17% of the gap), and the largest 1.9 eV. Counting unstable charges too, 27 of 424 states fell by over 0.1 eV. This record's values include no such further random structures.", "To scale any error here, 0.1 eV is 4.5% of this crystal's gap in HSE06. The tests and other runs of ours that the methods' notes cite mostly used earlier builds of the programs."], "on r²SCAN+rVV10": ["Aligned by the mean electrostatic potential, HSE06's valence-band top lies 0.38 eV below r²SCAN+rVV10's, and its conduction-band bottom 0.26 eV above r²SCAN+rVV10's, whose gap is 1.60 eV with the supercell's settings. Unless it is said below, a deep level stays put while those edges move, so its depth changes by that edge's shift.", "With r²SCAN+rVV10, VASP also relaxed the states that are stable or nearly so in a larger supercell, of 96 atoms whose images lie 13.5 Å apart, and corrected them likewise. That changed their energies by +0.02 eV at +3, +0.03 eV at +2 and 0.00 eV at +1. The results include those changes, while the structures and the relaxation that follows a capture are the first cell's. Any other charge takes the change of the nearest one that was repeated. Counting from the valence-band top, the first cell alone gave (+3/+2) at 0.97 eV; (+2/+1) at 1.48 eV; (+1/0) not settled.", "The level (+1/0) isn't given: a further electron may well be held like the one before it, but this method can't show how deeply. It isn't known whether the defect can turn negative.", "At a charge of +3, it has 4 S at 2.30 Å, where Cd had 4 S at 2.53 Å. At a charge of +2, with one unpaired electron and 83% of the atoms' spin on one Ta, it has 4 S at 2.34 Å, where Cd had 4 S at 2.53 Å. At a charge of +1, with two unpaired electrons and 84% of the atoms' spin on one Ta, it has 4 S at 2.42 Å, where Cd had 4 S at 2.53 Å.", "The atoms then move, by 2.2 amu^½ Å in mass-weighted distance, and give 0.32 eV to phonons, so the emission peaks at 0.93 eV. Of that relaxation, 0.08 eV is the correction for the cell's size, mostly for the ions' polarisation beyond it. The motion and its forces are only those within the cell. By the forces that set off that motion, the phonons' mean energy is 35 meV, and so the Huang–Rhys factor is 9.3. That makes the band 0.25 eV wide at half its height in the cold, and 0.33 eV at 300 K. The two states' parabolas cross 0.67 eV up, which is the classical barrier to capture without light. Any error in HSE06's gap passes into these energies. Stiff modes rule the phonons' mean energy, so the Huang–Rhys factor is a lower bound. This isn't the light of a transition within Ta's own d or f shells, which wasn't calculated. In our tests of an earlier version of this method in GaN, emission peaks were 0.15 to 0.9 eV too low, or 4 to 26% of its gap.", "Where Ta has a partly filled d or f shell, its levels are less sure, since r²SCAN misplaces such a shell.", "These numbers aren't settled, and are only for information. With the Fermi level at the valence-band top, the formation energy came out at 2.83 eV or less at a charge of 0. A bound isn't a run's energy, but that of the next charge with a weakly bound carrier added.", "With the Fermi level less than 0.60 eV above the valence-band top its energy is below zero, so it would form until it had pushed the Fermi level back.", "The size correction reaches 1.8 eV in the first supercell, so the energy at a charge of +3 is less sure.", "The chemical potentials rest on energies at 0 K in r²SCAN+rVV10, by our DFT code, of the elements, the host and any competing phases, each relaxed within its symmetry and searched for lower magnetic states in small cells. Those phases were picked from lists of known and predicted crystals by earlier calculations and learned potentials' estimates, so one may have been missed. Unmeasured cells that seem to be only the host with a little of the guest weren't counted.", "The potentials depend on a compound of which our lists have no measured structure. If it isn't really so stable, the defect would usually cost less."], "on HSE06": ["Our DFT code then relaxed the perfect cell and three of the defect's structures in HSE06, on the same lattice but without dispersion forces. The perfect cell's atoms hardly moved. The valence-band top and the gap of 2.23 eV are HSE06's by our DFT code for the crystal's own cell, whose atoms were relaxed likewise, but on a k-mesh and with its symmetry kept. That hardly changed the gap.", "At each structure's end our DFT code searched for a lower electronic state, with the net spin free. The atoms were held in that search, so it can miss a state that is lower only once they have moved. For the states that count it found none more than 0.03 eV lower.", "With r²SCAN+rVV10, VASP also relaxed the states that are stable or nearly so in a larger supercell, of 96 atoms whose images lie 13.5 Å apart, and corrected them likewise. That changed their energies by +0.02 eV at +3, +0.03 eV at +2 and 0.00 eV at +1. HSE06 wasn't run in that cell, and its energies at those charges are given the same changes. Any other charge takes the change of the nearest one that was repeated.", "It isn't known whether the defect can turn negative.", "Counting from the valence-band top, the study from r²SCAN+rVV10's energies, in the same gap, has (+3/+2) at 0.98 eV; (+2/+1) at 1.46 eV; (+1/0) not settled.", "At a charge of +3, it has 4 S at 2.29 Å, where Cd had 4 S at 2.53 Å. At a charge of +2, with one unpaired electron and 72% of the atoms' spin on one Ta, it has 4 S at 2.36 Å, where Cd had 4 S at 2.53 Å. At a charge of +1, with two unpaired electrons and 73% of the atoms' spin on one Ta, it has 4 S at 2.42 Å, where Cd had 4 S at 2.53 Å.", "The defect's own relaxation in HSE06 gained 0.01 eV at +3, 0.00 eV at +2 and 0.00 eV at +1.", "The atoms then move, by 2.4 amu^½ Å in mass-weighted distance, and give 0.38 eV to phonons, so the emission peaks at 0.87 eV. Of that relaxation, 0.06 eV is the correction for the cell's size, mostly for the ions' polarisation beyond it. The motion and its forces are only those within the cell. By the forces that set off that motion, the phonons' mean energy is 39 meV, and so the Huang–Rhys factor is 9.8. That makes the band 0.29 eV wide at half its height in the cold, and 0.36 eV at 300 K. The two states' parabolas cross 0.49 eV up, which is the classical barrier to capture without light. Any error in HSE06's gap passes into these energies. Stiff modes rule the phonons' mean energy, so the Huang–Rhys factor is a lower bound. This isn't the light of a transition within Ta's own d or f shells, which wasn't calculated. This hybrid's light, as it's calculated here, wasn't checked against measurement.", "Where Ta has a partly filled d or f shell, its levels are less sure, since its starting structures and spins come from semilocal functionals, and a hybrid too can misplace such a shell."], "on DD-RSH-CAM": ["Our DFT code then relaxed the perfect cell and three of the defect's structures in DD-RSH-CAM, on the same lattice but without dispersion forces. The perfect cell's atoms hardly moved. The valence-band top and the gap of 2.81 eV are DD-RSH-CAM's by our DFT code for the crystal's own cell, whose atoms were relaxed likewise, but on a k-mesh and with its symmetry kept. That hardly changed the gap. DD-RSH-CAM's share of exact exchange falls from 100% at short range to 18% at long range, which is the inverse of the crystal's electronic permittivity, and is half way between at 0.4 Å.", "At each structure's end our DFT code searched for a lower electronic state, with the net spin free. The atoms were held in that search, so it can miss a state that is lower only once they have moved. For the states that count it found none more than 0.03 eV lower.", "With r²SCAN+rVV10, VASP also relaxed the states that are stable or nearly so in a larger supercell, of 96 atoms whose images lie 13.5 Å apart, and corrected them likewise. That changed their energies by +0.02 eV at +3, +0.03 eV at +2 and 0.00 eV at +1. DD-RSH-CAM wasn't run in that cell, and its energies at those charges are given the same changes. Any other charge takes the change of the nearest one that was repeated.", "As the Fermi level rises through the gap, the defect's charge goes from +3 to +2, then +1, then 0. (+3/+2) lies 1.23 eV above the valence-band top and 1.58 eV below the conduction-band bottom. (+2/+1) lies 1.74 eV above the valence-band top and 1.07 eV below the conduction-band bottom. (+1/0) isn't settled: at a charge of 0, a further electron may well be held like the one before it, but this method can't show by how much. It isn't known whether the defect can turn negative.", "Counting from the valence-band top, the study from r²SCAN+rVV10's energies, in HSE06's gap of 2.2 eV, has (+3/+2) at 0.98 eV; (+2/+1) at 1.46 eV; (+1/0) not settled.", "At a charge of +3, it has 4 S at 2.29 Å, where Cd had 4 S at 2.53 Å. At a charge of +2, with one unpaired electron and 74% of the atoms' spin on one Ta, it has 4 S at 2.36 Å, where Cd had 4 S at 2.53 Å. At a charge of +1, with two unpaired electrons and 74% of the atoms' spin on one Ta, it has 4 S at 2.42 Å, where Cd had 4 S at 2.53 Å.", "The defect's own relaxation in DD-RSH-CAM gained 0.01 eV at +3, 0.00 eV at +2 and 0.00 eV at +1.", "At a charge of +3 the defect can capture an electron from the conduction-band bottom, which frees 1.58 eV. The atoms then move, by 2.6 amu^½ Å in mass-weighted distance, and give 0.38 eV to phonons, so the emission peaks at 1.19 eV. Of that relaxation, 0.06 eV is the correction for the cell's size, mostly for the ions' polarisation beyond it. The motion and its forces are only those within the cell. By the forces that set off that motion, the phonons' mean energy is 38 meV, and so the Huang–Rhys factor is 10. That makes the band 0.28 eV wide at half its height in the cold, and 0.36 eV at 300 K. The two states' parabolas cross 0.93 eV up, which is the classical barrier to capture without light. Any error in DD-RSH-CAM's gap passes into these energies. Stiff modes rule the phonons' mean energy, so the Huang–Rhys factor is a lower bound. This isn't the light of a transition within Ta's own d or f shells, which wasn't calculated. This hybrid's light, as it's calculated here, wasn't checked against measurement.", "Where Ta has a partly filled d or f shell, its levels are less sure, since its starting structures and spins come from semilocal functionals, and a hybrid too can misplace such a shell."]}, "run_times": ["HSE06 single point, with a search for lower states, in our DFT code, 2 runs (48 atoms): 164 to 633 s each on 8 vCPUs (AMD EPYC, Intel Xeon).", "HSE06 relaxation, with a search for lower states, in our DFT code, 4 runs (48 atoms): 53 to 1,385 s each on 8 vCPUs (AMD EPYC, Intel Xeon).", "HSE06 band edges of the host in our DFT code (4 atoms): 5 s on 16 vCPUs (AMD EPYC).", "HSE06 relaxation of the host's own cell in our DFT code (4 atoms): 7 s on 8 vCPUs (AMD EPYC).", "DD-RSH-CAM single point, with a search for lower states, in our DFT code, 2 runs (48 atoms): 169 to 2,977 s each on 8 vCPUs (AMD EPYC, Intel Xeon).", "DD-RSH-CAM relaxation, with a search for lower states, in our DFT code, 4 runs (48 atoms): 79 to 2,458 s each on 8 vCPUs (AMD EPYC, Intel Xeon).", "DD-RSH-CAM band edges of the host in our DFT code (4 atoms): 6 s on 16 vCPUs (AMD EPYC).", "DD-RSH-CAM relaxation of the host's own cell in our DFT code (4 atoms): 24 s on 8 vCPUs (Intel Xeon).", "HSE06 single point of a reference in our DFT code, 2 runs (1 to 2 atoms): 13 to 17 s each on 8 vCPUs (AMD EPYC).", "r²SCAN+rVV10 single point, with a search for lower states, in our DFT code, 4 runs (48 atoms): 30 to 120 s each on 8 vCPUs (AMD EPYC, Intel Xeon).", "r²SCAN+rVV10 single point of a reference in our DFT code, 2 runs (1 to 2 atoms): 4 s each on 8 vCPUs (AMD EPYC).", "G₀W₀ of the host in our DFT code (4 atoms): 8 s on 16 vCPUs (AMD EPYC).", "G₀W₀ of a doped supercell in our DFT code (48 atoms): 632 s on 16 vCPUs (Intel Xeon)."]}